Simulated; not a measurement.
{"material": "amorphous SiO₂/largely crystalline HfO₂ with an oxide layer of 75% Be and 25% Ge", "family": "dipole layers between amorphous silica and largely crystalline hafnia", "design": {"dopant": "Be", "codopant": "Ge", "share": 25}, "added_cations_1e14_per_cm2": {"Be": 5.44, "Ge": 1.81}, "method": "Learned potentials made this structure. NEP89 quenched the two films, and PET-MAD relaxed them, and then, with every mass set to 25 u, melted the middle of the stack at 5000 K, held it at 3200 K for 4.5 ps, cooled it to 1400 K in 9 ps and then to 100 K, and relaxed it. r²SCAN at 500 eV (PAW, Γ point, dipole correction) then relaxed it for up to 12 steps, towards 0.12 eV/Å. Atoms tagged 0 stayed where the potentials put them, and those tagged 2 moved as one body. The undoped stacks' and crystalline oxides' values were calculated beforehand in the DFT code, with the same PAW files. A threshold shift is the vacuum step of a blank, which is the same stack with a layer of HfO₂, less this stack's.", "check_against_measurements": "This method missed its check: for six elements, differences between mean shifts were 0.32 V off, where 0.25 was allowed and predicting no change gives 0.44. That supports a large change's direction, and not its size. The other quantities are unchecked. No measured shift was compared for Be. No measured shift was compared for Ge.", "limits": "There is no silicon channel, gate metal or fixed charge, and the layer was put at the interface by hand. The potentials have no explicit long-range electrostatics. PET-MAD's energies favour large dipoles more than r²SCAN's do, so it probably exaggerates differences between layers. The slab's free faces can set its gap. The melt's height is fixed by an assumed volume for each oxide, which the added thickness mostly repeats.", "note": "This is one small glass. Its step scatters from glass to glass by 0.6 to 1.2 V, depending on the layer, so only the mean of many is a prediction. A state's shares are as the DFT code divides it among the atoms, and another division would give other shares.", "zero_of_the_shifts": "The blank only adds HfO₂ to HfO₂, which should shift nothing, yet its vacuum step lies 0.26 ± 0.05 V from that of the stack with no layer, for an unknown cause. So the zero of these shifts is unsure by about that much, and those from the blank were mostly more negative than the measured ones.", "threshold_shift_of_all_cells_V": {"mean": 0.095, "standard_error": 0.079, "cells": 124, "mean_from_the_stack_with_no_layer": 0.355}, "r2SCAN": {"vacuum_step_hafnia_less_silica_eV": -1.254, "slab_gap_eV": 3.708, "highest_filled_state_shares": {"O": 0.94, "Si": 0.0, "Hf": 0.04, "Ge": 0.0, "Be": 0.01}, "lowest_empty_state_shares": {"O": 0.49, "Si": 0.0, "Hf": 0.51, "Ge": 0.0, "Be": 0.0}, "threshold_shift_V": 0.8, "largest_force_left_eV_per_angstrom": 0.091, "dopants": {"Be": {"effective_coordination_number": 3.37, "oxygen_bond_angstrom": 1.614, "share_of_its_oxygens_on_Si": 0.43, "share_of_its_oxygens_on_Hf": 0.62}, "Ge": {"effective_coordination_number": 3.93, "oxygen_bond_angstrom": 1.754, "share_of_its_oxygens_on_Si": 0.25, "share_of_its_oxygens_on_Hf": 0.62}}, "Si_O_Si_bridges": 42, "oxygens_on_one_Si": 12, "O_O_bonds": 0}, "structure_from_the_learned_potentials": {"cell_angstrom": [10.5, 10.5, 28.0], "elements": "O O Si Si Si O O O Si O O Si O O Si O Si O Si Si O O O O O Si O Si O O O O Si O Si Si O O Si O O O O Si O O O O O O Si O O Si O O O O O O Si O Si O Si Si O O O Si Si O O O O O O O Hf O O Hf O Hf O Hf Hf O Hf O Hf Hf O O Hf O O O Hf O O O O O O Hf O O Hf O O Hf O O Hf O Hf O Hf O Hf Hf Hf O Hf O Hf O O O Hf O O O O O O O O O Hf O O Hf Ge O O O O O O Be Be Be Ge O Be Be O O O Be", "tags": "111000111001100110111010000111100000001000100111101011110011111010111000221111211121221112211211222122211221112111112111122122111212121122111112111111111111111111", "positions_angstrom": [[5.008, 0.439, 10.892], [10.309, 1.25, 9.21], [0.838, 6.561, 10.712], [5.177, 0.056, 6.782], [10.236, 8.836, 7.167], [8.065, 0.122, 8.481], [4.835, 3.614, 13.618], [1.817, 0.072, 10.426], [7.072, 3.229, 10.819], [1.141, 4.42, 7.561], [4.697, 5.555, 5.601], [3.381, 2.796, 13.541], [1.664, 5.293, 11.261], [2.021, 5.082, 5.196], [1.091, 3.98, 5.995], [1.581, 7.93, 11.055], [4.891, 9.754, 12.028], [6.965, 6.523, 6.744], [9.37, 10.447, 9.413], [4.692, 3.959, 9.151], [0.999, 6.393, 9.114], [5.476, 10.496, 8.344], [8.102, 6.746, 9.164], [4.266, 1.364, 6.382], [8.49, 2.088, 6.752], [3.159, 6.142, 5.727], [2.283, 10.496, 5.411], [5.472, 1.128, 9.516], [2.285, 3.507, 14.444], [1.688, 2.742, 10.007], [4.585, 5.896, 12.169], [9.384, 10.019, 6.372], [2.674, 8.983, 5.925], [4.204, 9.258, 6.502], [2.622, 1.268, 6.395], [8.585, 3.684, 6.408], [8.774, 4.814, 7.588], [2.877, 6.382, 7.314], [1.421, 1.265, 9.387], [6.706, 0.15, 6.175], [2.934, 7.616, 5.043], [1.292, 8.655, 6.756], [0.628, 9.606, 12.659], [8.154, 0.487, 6.903], [1.854, 2.555, 5.816], [7.155, 6.403, 11.609], [3.275, 4.738, 9.239], [6.856, 1.999, 9.782], [5.374, 8.33, 11.366], [9.471, 7.399, 6.975], [5.611, 3.716, 15.092], [7.084, 4.106, 5.817], [8.151, 4.359, 10.389], [1.628, 3.679, 11.326], [5.519, 4.003, 10.661], [3.28, 9.525, 12.327], [10.009, 3.853, 5.562], [5.543, 4.683, 7.965], [3.142, 3.38, 11.995], [9.775, 6.41, 11.149], [8.295, 5.987, 10.58], [7.155, 3.92, 14.766], [1.848, 9.431, 11.598], [2.164, 1.002, 7.954], [5.742, 6.977, 12.187], [2.068, 5.464, 8.377], [3.7, 1.286, 13.732], [4.478, 2.358, 9.015], [7.413, 2.656, 12.267], [8.352, 6.4, 7.607], [6.032, 5.204, 6.491], [10.206, 9.215, 8.748], [9.362, 3.415, 21.313], [1.856, 10.276, 20.694], [2.155, 1.745, 19.129], [9.816, 0.583, 17.153], [5.812, 10.003, 13.313], [10.398, 5.814, 16.664], [3.298, 8.676, 21.142], [8.331, 6.422, 15.019], [7.761, 4.496, 19.468], [0.92, 4.143, 15.697], [9.94, 8.759, 22.957], [5.956, 3.86, 20.156], [1.887, 1.681, 22.619], [3.068, 1.639, 20.956], [6.25, 7.618, 18.872], [4.982, 5.833, 19.854], [8.197, 2.316, 14.072], [4.116, 3.458, 21.108], [8.673, 1.496, 21.108], [0.464, 10.438, 18.874], [7.489, 9.168, 19.293], [6.797, 4.832, 21.853], [6.054, 10.498, 19.886], [1.666, 0.678, 15.11], [9.753, 7.109, 21.071], [7.199, 7.822, 22.884], [5.924, 6.696, 21.932], [10.487, 8.495, 18.768], [9.867, 10.25, 20.817], [1.491, 3.631, 20.819], [1.968, 8.727, 22.772], [6.713, 2.025, 20.448], [9.722, 1.749, 19.301], [0.613, 7.002, 22.532], [1.71, 6.891, 20.834], [5.107, 9.367, 18.263], [4.0, 5.273, 17.658], [2.518, 5.153, 19.159], [1.879, 5.106, 22.842], [5.912, 0.168, 16.245], [9.858, 3.388, 14.578], [7.347, 1.01, 15.209], [0.075, 10.317, 15.469], [9.536, 0.682, 13.821], [8.706, 5.319, 21.073], [5.296, 3.747, 18.259], [1.24, 3.492, 18.78], [6.046, 7.397, 13.75], [1.109, 6.93, 18.772], [3.01, 5.252, 21.133], [0.498, 3.464, 22.513], [4.975, 7.08, 17.265], [8.369, 8.619, 21.479], [9.882, 1.499, 22.8], [3.362, 8.737, 17.321], [10.253, 5.198, 19.175], [4.02, 10.047, 15.806], [7.366, 10.412, 21.476], [6.512, 6.832, 15.668], [9.903, 5.29, 22.854], [6.154, 1.083, 18.063], [5.383, 8.467, 20.695], [7.407, 6.922, 20.482], [2.879, 8.223, 19.251], [3.928, 6.842, 22.194], [4.294, 0.1, 21.38], [5.081, 5.106, 15.791], [7.903, 2.954, 17.387], [8.725, 4.776, 17.74], [2.398, 3.989, 17.095], [5.357, 2.439, 16.049], [0.674, 10.349, 22.406], [10.006, 6.743, 15.144], [8.297, 8.78, 13.303], [8.946, 10.25, 10.948], [10.372, 3.248, 17.273], [7.444, 6.381, 17.566], [0.344, 3.373, 12.212], [6.69, 8.826, 15.755], [4.573, 4.421, 12.062], [6.814, 8.929, 13.855], [10.422, 4.236, 13.366], [9.38, 9.879, 12.6], [0.43, 5.587, 14.12], [9.231, 2.0, 17.726], [6.258, 2.591, 17.482], [1.742, 9.872, 17.424], [2.417, 6.878, 17.164], [0.121, 8.331, 15.286], [3.122, 0.417, 14.84]]}, "structure_after_r2SCAN": {"cell_angstrom": [10.5, 10.5, 28.0], "elements": "O O Si Si Si O O O Si O O Si O O Si O Si O Si Si O O O O O Si O Si O O O O Si O Si Si O O Si O O O O Si O O O O O O Si O O Si O O O O O O Si O Si O Si Si O O O Si Si O O O O O O O Hf O O Hf O Hf O Hf Hf O Hf O Hf Hf O O Hf O O O Hf O O O O O O Hf O O Hf O O Hf O O Hf O Hf O Hf O Hf Hf Hf O Hf O Hf O O O Hf O O O O O O O O O Hf O O Hf Ge O O O O O O Be Be Be Ge O Be Be O O O Be", "tags": "111000111001100110111010000111100000001000100111101011110011111010111000221111211121221112211211222122211221112111112111122122111212121122111112111111111111111111", "positions_angstrom": [[4.964, 0.537, 10.875], [10.3, 1.262, 9.179], [0.822, 6.635, 10.676], [5.177, 0.056, 6.782], [10.236, 8.836, 7.167], [8.065, 0.122, 8.481], [4.763, 3.869, 13.62], [1.81, 0.119, 10.416], [7.032, 3.271, 10.808], [1.141, 4.42, 7.561], [4.697, 5.555, 5.601], [3.32, 3.038, 13.554], [1.649, 5.373, 11.231], [2.021, 5.082, 5.196], [1.091, 3.98, 5.995], [1.546, 8.005, 11.05], [4.859, 9.873, 12.022], [6.965, 6.523, 6.744], [9.372, 10.454, 9.418], [4.68, 3.977, 9.143], [1.004, 6.43, 9.085], [5.476, 10.496, 8.344], [8.07, 6.772, 9.149], [4.266, 1.364, 6.382], [8.49, 2.088, 6.752], [3.159, 6.142, 5.727], [2.283, 10.496, 5.411], [5.461, 1.166, 9.488], [2.232, 3.795, 14.435], [1.651, 2.777, 10.017], [4.591, 6.042, 12.078], [9.384, 10.019, 6.372], [2.674, 8.983, 5.925], [4.204, 9.258, 6.502], [2.622, 1.268, 6.395], [8.585, 3.684, 6.408], [8.774, 4.814, 7.588], [2.877, 6.382, 7.314], [1.407, 1.301, 9.378], [6.706, 0.15, 6.175], [2.934, 7.616, 5.043], [1.292, 8.655, 6.756], [0.615, 9.705, 12.666], [8.154, 0.487, 6.903], [1.854, 2.555, 5.816], [7.171, 6.523, 11.628], [3.263, 4.745, 9.244], [6.84, 2.053, 9.748], [5.396, 8.472, 11.362], [9.471, 7.399, 6.975], [5.577, 3.972, 15.066], [7.084, 4.106, 5.817], [8.1, 4.424, 10.411], [1.587, 3.759, 11.306], [5.481, 4.039, 10.659], [3.257, 9.614, 12.332], [10.009, 3.853, 5.562], [5.543, 4.683, 7.965], [3.101, 3.515, 11.981], [9.761, 6.469, 11.112], [8.272, 6.049, 10.579], [7.108, 4.084, 14.673], [1.823, 9.503, 11.603], [2.164, 1.002, 7.954], [5.752, 7.113, 12.174], [2.068, 5.464, 8.377], [3.658, 1.529, 13.745], [4.463, 2.382, 8.977], [7.355, 2.69, 12.254], [8.352, 6.4, 7.607], [6.032, 5.204, 6.491], [10.206, 9.215, 8.748], [9.236, 3.815, 21.314], [1.73, 10.676, 20.695], [2.024, 2.128, 19.126], [9.711, 0.959, 17.179], [5.758, 10.171, 13.309], [10.387, 6.114, 16.669], [3.173, 9.076, 21.143], [8.239, 6.51, 15.248], [7.647, 4.897, 19.458], [0.826, 4.391, 15.679], [9.815, 9.159, 22.958], [5.852, 4.252, 20.162], [1.761, 2.081, 22.62], [2.942, 2.039, 20.957], [6.122, 7.985, 18.88], [4.874, 6.227, 19.86], [8.159, 2.456, 14.066], [3.99, 3.858, 21.109], [8.548, 1.896, 21.109], [0.336, 10.822, 18.897], [7.375, 9.542, 19.318], [6.672, 5.232, 21.854], [5.944, 10.872, 19.893], [1.564, 1.016, 15.062], [9.627, 7.509, 21.072], [7.074, 8.222, 22.885], [5.798, 7.096, 21.933], [10.376, 8.871, 18.818], [9.741, 10.651, 20.818], [1.366, 4.031, 20.82], [1.842, 9.127, 22.773], [6.59, 2.421, 20.455], [9.617, 2.144, 19.315], [0.488, 7.402, 22.533], [1.584, 7.291, 20.835], [5.024, 9.719, 18.215], [3.884, 5.597, 17.64], [2.406, 5.537, 19.151], [1.754, 5.506, 22.843], [5.807, 0.467, 16.284], [9.817, 3.541, 14.566], [7.292, 1.25, 15.29], [0.084, 10.554, 15.617], [9.475, 0.791, 13.863], [8.581, 5.719, 21.074], [5.172, 4.092, 18.269], [1.111, 3.878, 18.784], [6.01, 7.536, 13.748], [0.975, 7.292, 18.759], [2.885, 5.652, 21.134], [0.373, 3.864, 22.514], [4.841, 7.412, 17.242], [8.244, 9.019, 21.48], [9.757, 1.899, 22.802], [3.244, 9.067, 17.32], [10.131, 5.592, 19.166], [3.9, 10.371, 15.828], [7.241, 10.812, 21.478], [6.393, 7.122, 15.7], [9.777, 5.69, 22.854], [6.072, 1.437, 18.081], [5.258, 8.867, 20.696], [7.278, 7.322, 20.496], [2.76, 8.654, 19.243], [3.803, 7.242, 22.195], [4.169, 0.5, 21.381], [5.065, 5.364, 15.8], [7.788, 3.344, 17.395], [8.602, 5.174, 17.705], [2.295, 4.322, 17.098], [5.275, 2.728, 16.058], [0.549, 10.749, 22.408], [9.9, 6.969, 15.132], [8.236, 8.894, 13.328], [8.975, 10.278, 10.964], [10.254, 3.593, 17.28], [7.309, 6.779, 17.637], [0.302, 3.494, 12.206], [6.565, 9.104, 15.705], [4.545, 4.564, 12.026], [6.759, 9.13, 13.886], [10.37, 4.38, 13.343], [9.371, 9.975, 12.658], [0.278, 5.792, 14.089], [9.131, 2.39, 17.729], [6.16, 2.929, 17.489], [1.528, 10.161, 17.329], [2.309, 7.238, 17.162], [-0.048, 8.58, 15.246], [3.021, 0.719, 14.845]]}, "run_times": ["melt and quench of 2 cells with the learned potential PET-MAD, 64 runs (162 atoms): 2,275 to 5,627 s each on 4 vCPUs (AMD EPYC, Intel Xeon).", "r²SCAN relaxation, 128 runs (162 atoms): 109 to 960 s each on 16 vCPUs (AMD EPYC, Intel Xeon).", "HSE06 single point, 4 runs (162 atoms): 334 to 816 s each on 16 vCPUs (AMD EPYC, Intel Xeon)."]}